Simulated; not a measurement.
{"formula": "LiNbO3", "space_group": "R3c", "property": "the elastic constants, and the bulk, shear and Young's moduli", "method": {"name": "small strains, starting from the crystal as relaxed in optB88-vdW", "program": "VASP 6.6.1", "run_in": "optB88-vdW", "as_run": ["VASP strained the relaxed crystal, in optB88-vdW."], "in_general": "The cell is strained slightly along each independent direction, its atoms are relaxed, and the elastic constants are read from the stresses, in the ground state's own method and magnetic order. The moduli are Hill's means for a dense polycrystal at 0 K. They say how a perfect crystal gives at first, and nothing of when it yields or breaks. Our DFT code, VASP or ABINIT gives the forces and stresses, and our own scripts fit the constants to them. Outside our DFT code they also relax the atoms, and they correct VASP's stress for its cutoff."}, "notes": ["VASP strained the relaxed crystal, in optB88-vdW."], "structure": {"cell": {"a": 5.157, "c": 13.938}, "sites": [["Li", "6a", 0, 0, 0], ["Nb", "6a", 0, 0, 0.2191], ["O", "18b", 0.043, 0.3432, 0.2832]], "relaxed_in": "optB88-vdW", "starting_structure": "a measured one from the Crystallography Open Database"}, "values": {"bulk_modulus_in_GPa": 115, "shear_modulus_in_GPa": 66, "Young's_modulus_in_GPa": 166}, "notes_on_the_results": {"notes": ["Elastic constants in GPa (atoms relaxed under strains of about 1%, x along a and y in the plane of a and b): C₁₁ = 202, C₁₂ = 63.7, C₁₃ = 69.4, C₃₃ = 231, C₄₄ = 60.0, C₁₄ = 8.7.", "A polycrystal, by Hill's mean: bulk modulus 115 GPa, shear modulus 65.8 GPa, Young's modulus 166 GPa, Poisson's ratio 0.26."]}, "run_times": {"this_calculation": ["The learned potential PET-OMat, finite-difference Hessian to precondition DFT's relaxation, 5 runs (10 atoms): 10 to 18 s each on 4 vCPUs, summing to 68 s.", "VASP, optB88-vdW relaxation in a fixed cell for the elastic constants, 5 runs (10 atoms, 6×6×6 k-mesh): from 99 s (2 steps) to 5.4 min (4 steps) on 16 vCPUs, summing to 18 min.", "Together these used 4.8 vCPU-hours."]}}